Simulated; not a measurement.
{"molecule": "MoCl2Br3", "what": "How tribromodichloromolybdenum ionises, takes up an electron and breaks into ions, in the gas", "formula": "Br3Cl2Mo", "about": "Each species is calculated as one molecule in vacuum, in its lowest form found. Molecules are chosen to fill series, and some have never been made.", "series": ["The ions of MCl2Br3, in the gas", "The ions of MoClₙBr3, in the gas", "The ions of MoCl₅₋ₙBrₙ, in the gas", "The ions of MoCl2Brₙ, in the gas", "Ions by the loss of Cl from MCl2Br3, in the gas", "Ions by the loss of Cl from MoCl₅₋ₙBrₙ, in the gas", "Ions by the loss of Cl from MoCl2Brₙ, in the gas", "Ions by the loss of Br from MCl2Br3, in the gas", "Ions by the loss of Br from MoClₙBr3, in the gas", "Ions by the loss of Br from MoCl₅₋ₙBrₙ, in the gas", "Ions by the loss of Br from MoCl2Brₙ, in the gas"], "method": {"program": "PySCF 2.15.1, with density fitting. Our own code converges most of its orbitals, by direct minimisation, moves the atoms, and does some of its sums in a faster order.", "structures": "Relaxed in ωB97X-D3(BJ) and def2-TZVP (def2-SVP on C and H past 12 atoms), with core potentials beyond Kr, and with diffuse s and p functions for an anion. Differences of its forces gave the harmonic vibrations. Hirshfeld's charges and spins rest on spherical, spin-restricted Hartree–Fock atoms in their ground configurations, with fractional fillings.", "search": "A neutral's shapes, conformers and spins were searched with the learned potential OrbMol-v2, and then with DFT. Each ion was relaxed in its likely spins, first in def2-SVP, from the neutral's structure, from forms that the potential proposed and, with up to 8 atoms, from stretched and bent ones. It's the lowest form that any start reached, even if its bonds changed. Other isomers weren't searched for, and may lie lower.", "energies": "Differences of single points on those structures, with all electrons and scalar relativity (X2C), in x2c-TZVPPall with diffuse s, p and d functions (on H, x2c-TZVPall with a diffuse s). Each electronic state is the lowest found in ωB97X-D3(BJ), and the other methods start from it. Open shells are unrestricted, and so is a singlet where that was found to lower it. The main method is ωB97M-V, whose VV10 term is added after convergence, and B2GP-PLYP is a double hybrid. Each species has the spin that is lowest in ωB97M-V, unless all three other functionals put another lower. PBE0, and r²SCAN more so, tend to spread a hole or an extra electron too widely, which makes such ions too stable. An anion counts only if it holds its electron, in ωB97M-V and at its own structure, since the energy of one that doesn't depends on the basis.", "CCSD(T)": "On BHandHLYP's determinant of the same state, in x2c-QZVPPall with diffuse s to f functions (on H, x2c-TZVPPall with diffuse s and p). The empty orbitals are cut to the natural ones with fillings over about 10⁻⁴, and MP2 adds the rest. The valence is correlated, with the outer core of groups 1 to 12 and the filled d shell of groups 13 and 14. It isn't extrapolated to a complete basis.", "shared_terms": "Every method's value includes the same spin–orbit shift, from two-component X2C with Boettger's screening, in a split-valence basis, with 30% exact and 70% non-collinear Slater exchange, whose spin part is scaled where a transition metal's spin would otherwise change. In tests that scaling itself lowered a state by up to 0.14 eV (2% of an ionisation energy), and which states had it isn't recorded. The shift can also miss much of a degenerate level's lowering, which matters most in small radicals of heavy metals. Adiabatic values and thresholds are for 0 K, with the same unscaled zero-point energies. Vertical ones have none. An affinity is positive where the anion lies below the neutral."}, "checks_against_measurements": ["On 24 measured vertical ionisation energies of transition metals' compounds (d⁰ and d¹⁰ halides and oxides, metallocenes and two carbonyls), ωB97M-V is off by a mean of 0.22 eV (2.3%), which passes the limit of 5% that was set beforehand, as do its trends. It had no case like this one, so this counts as unchecked.", "On 23 measured adiabatic ionisation energies of transition metals' compounds (small oxides, carbonyls, Cp compounds and three monofluorides), ωB97M-V is off by a mean of 0.22 eV (2.9%), which passes the limit of 5% that was set beforehand, as do its trends. It had no case like this one, so this counts as unchecked.", "On 36 measured adiabatic electron affinities of transition metals' compounds (mostly oxides and carbonyls, with only two halides), ωB97M-V is off by a mean of 0.20 eV (9.8%), which passes the limit of 12% that was set beforehand, as do its trends. It had no case like this one, so this counts as unchecked.", "On 14 measured vertical detachment energies (two thirds of them of metal halides' closed-shell anions), ωB97M-V is off by a mean of 0.13 eV (2.7%), but that is too few to judge. It gave no value for 1 more. Its mean signed error is -2.0%, and its largest is 0.22 eV. Its differences between related molecules are 17% off, and 5 of the 5 that are clearly not zero have the right sign. The other methods' mean errors are PBE0-D3(BJ) 11.1% on 14, r²SCAN-D4 15.0% on 14, B2GP-PLYP-D3(BJ) 5.4% on 14, CCSD(T) 1.2% on 14.", "On 16 measured thresholds of dissociative ionisation (of halomethanes, three hydrides and three carbonyls), ωB97M-V is off by a mean of 0.25 eV (2.1%), which passes the limit of 3% that was set beforehand, as do its trends. It had no case like this one, so this counts as unchecked.", "Vertical affinities and the other thresholds have no check of their own."], "check_of_the_search": "120 of these molecules, of up to 25 atoms, were drawn at random and calculated again from other starts, with twice the search. Of 63 main-group ones, 59 kept their ionisation energies and adiabatic affinity within 0.05 eV (about 0.5% of an ionisation energy), and in 1 a value changed by over 0.2 eV or only one search found the ion. Of 57 with a transition metal, 54 kept their ionisation energies and adiabatic affinity within 0.05 eV (about 0.5% of an ionisation energy), and in none a value changed by over 0.2 eV or only one search found the ion.", "check_in_a_second_code": "Psi4 1.11 repeated ωB97M-V's single points for 56 small molecules drawn at random, from its own first guess and with no search for the electronic state. Of 99 adiabatic ionisation energies and affinities, 88 agree within 0.02 eV (about 0.2% of an ionisation energy, or 1% of an affinity), and 9 differ by over 0.1 eV. In 8 of those Psi4's total energies are the higher, as they would be if it stopped in a higher state. The median difference is 0.3 meV. ", "doubts": ["Some of these results are doubtful; see the notes after them."], "ionisation": {"vertical_ionisation_energy": {"eV": {"ωB97M-V": 9.33, "PBE0-D3(BJ)": 8.97, "r²SCAN-D4": 8.62, "B2GP-PLYP-D3(BJ)": 8.55, "CCSD(T)": 8.91}, "agreement": "They agree on its sign, and span 0.78 eV (8% of ωB97M-V's).", "of_which_eV": {"spin–orbit": -0.01}}, "adiabatic_ionisation_energy": {"eV": {"ωB97M-V": 9.23, "PBE0-D3(BJ)": 8.89, "r²SCAN-D4": 8.61, "B2GP-PLYP-D3(BJ)": 8.54, "CCSD(T)": 8.89}, "agreement": "They agree on its sign, and span 0.69 eV (7% of ωB97M-V's).", "of_which_eV": {"zero-point": 0.01, "spin–orbit": 0.0}}, "the_ion's_relaxation_from_the_neutral's_structure_in_ωB97M-V_eV": -0.11, "the_orbital_that_is_emptied_in_ωB97M-V": {"percent_on": {"Mo 4d": 63, "Br 4p": 26, "Cl 3p": 10}, "rms_radius_Å": 1.7, "without_that_electron_it_is_a": "singlet"}}, "attachment": {"vertical_electron_affinity": {"eV": {"ωB97M-V": 3.78, "PBE0-D3(BJ)": 3.52, "r²SCAN-D4": 3.26, "B2GP-PLYP-D3(BJ)": 3.29, "CCSD(T)": 3.53}, "agreement": "They agree on its sign, and span 0.52 eV (14% of ωB97M-V's).", "of_which_eV": {"spin–orbit": -0.01}}, "adiabatic_electron_affinity": {"eV": {"ωB97M-V": 4.46, "PBE0-D3(BJ)": 4.15, "r²SCAN-D4": 3.97, "B2GP-PLYP-D3(BJ)": 3.95, "CCSD(T)": 4.23}, "agreement": "They agree on its sign, and span 0.51 eV (11% of ωB97M-V's).", "of_which_eV": {"zero-point": 0.02, "spin–orbit": -0.02}}, "anion's_vertical_detachment_energy": {"eV": {"ωB97M-V": 4.55, "PBE0-D3(BJ)": 4.19, "r²SCAN-D4": 3.88, "B2GP-PLYP-D3(BJ)": 3.96, "CCSD(T)": 4.24}, "agreement": "They agree on its sign, and span 0.67 eV (15% of ωB97M-V's).", "of_which_eV": {"spin–orbit": -0.08}}, "the_ion's_relaxation_from_the_neutral's_structure_in_ωB97M-V_eV": -0.67, "the_extra_electron's_orbital_in_the_relaxed_anion_in_ωB97M-V": {"percent_on": {"Mo 4d": 63, "Br 4p": 23, "Cl 3p": 12}, "rms_radius_Å": 1.8, "without_that_electron_it_is_a": "doublet"}}, "breaking": {"a_threshold_is": "The least energy that an electron has to bring, for two parts at rest in their lowest forms. An ion can appear later than that, since no barrier or rate of breaking is calculated, and attachment happens only at the molecule's resonances, which aren't calculated either. A negative threshold means that the step gives out energy. To break a bond into neutrals or an ion pair, an electron usually has to excite the molecule first, which can take several eV more than the energy given. Only the breaks that are listed were calculated, and another, such as one within a ligand or the loss of H2 or HX, may need less.", "breaks": [{"parts": [{"species": "MoClBr3", "name": "tribromochloromolybdenum", "spins": {"MoClBr3": "triplet", "MoClBr3⁺": "doublet", "MoClBr3⁻": "quartet"}, "in_ωB97M-V_eV": {"adiabatic ionisation energy": 8.7, "adiabatic electron affinity": 3.03}}, {"species": "Cl", "name": "chlorine atom", "spins": {"Cl": "doublet", "Cl⁺": "triplet", "Cl⁻": "singlet"}, "in_ωB97M-V_eV": {"adiabatic ionisation energy": 12.99, "adiabatic electron affinity": 3.59}}], "thresholds": [{"bond dissociation energy at 0 K": "MoCl2Br3 → MoClBr3 + Cl", "eV": {"ωB97M-V": 1.66, "PBE0-D3(BJ)": 1.84, "r²SCAN-D4": 2.01, "B2GP-PLYP-D3(BJ)": 2.04, "CCSD(T)": 1.85}, "agreement": "They agree on its sign, and span 0.38 eV (23% of ωB97M-V's).", "of_which_eV": {"zero-point": -0.05, "spin–orbit": -0.02}}, {"dissociative ionisation": "e⁻ + MoCl2Br3 → MoClBr3⁺ + Cl + 2 e⁻", "eV": {"ωB97M-V": 10.37, "PBE0-D3(BJ)": 10.33, "r²SCAN-D4": 10.32, "B2GP-PLYP-D3(BJ)": 10.25, "CCSD(T)": 10.32}, "agreement": "They agree on its sign, and span 0.12 eV (1% of ωB97M-V's).", "of_which_eV": {"zero-point": -0.04, "spin–orbit": -0.04}, "dissociation_energy_of_MoCl2Br3⁺_into_these_in_ωB97M-V_eV": 1.14}, {"dissociative ionisation": "e⁻ + MoCl2Br3 → MoClBr3 + Cl⁺ + 2 e⁻", "eV": {"ωB97M-V": 14.65, "PBE0-D3(BJ)": 14.81, "r²SCAN-D4": 15.04, "B2GP-PLYP-D3(BJ)": 14.93, "CCSD(T)": 14.75}, "agreement": "They agree on its sign, and span 0.39 eV (3% of ωB97M-V's).", "of_which_eV": {"zero-point": -0.05, "spin–orbit": 0.0}, "dissociation_energy_of_MoCl2Br3⁺_into_these_in_ωB97M-V_eV": 5.42}, {"dissociative attachment": "e⁻ + MoCl2Br3 → MoClBr3⁻ + Cl", "eV": {"ωB97M-V": -1.37, "PBE0-D3(BJ)": -0.94, "r²SCAN-D4": -0.59, "B2GP-PLYP-D3(BJ)": -0.63, "CCSD(T)": -1.05}, "agreement": "They agree on its sign, and span 0.78 eV (57% of ωB97M-V's).", "of_which_eV": {"zero-point": -0.07, "spin–orbit": -0.02}, "dissociation_energy_of_MoCl2Br3⁻_into_these_in_ωB97M-V_eV": 3.09}, {"dissociative attachment": "e⁻ + MoCl2Br3 → MoClBr3 + Cl⁻", "eV": {"ωB97M-V": -1.92, "PBE0-D3(BJ)": -1.68, "r²SCAN-D4": -1.56, "B2GP-PLYP-D3(BJ)": -1.47, "CCSD(T)": -1.68}, "agreement": "They agree on its sign, and span 0.45 eV (23% of ωB97M-V's).", "of_which_eV": {"zero-point": -0.05, "spin–orbit": 0.02}, "dissociation_energy_of_MoCl2Br3⁻_into_these_in_ωB97M-V_eV": 2.54}, {"ion pair": "e⁻ + MoCl2Br3 → MoClBr3⁺ + Cl⁻ + e⁻", "eV": {"ωB97M-V": 6.78, "PBE0-D3(BJ)": 6.81, "r²SCAN-D4": 6.75, "B2GP-PLYP-D3(BJ)": 6.74, "CCSD(T)": 6.8}, "agreement": "They agree on its sign, and span 0.07 eV (1% of ωB97M-V's).", "of_which_eV": {"zero-point": -0.04, "spin–orbit": 0.0}}]}, {"parts": [{"species": "MoCl2Br2", "name": "dibromodichloromolybdenum", "spins": {"MoCl2Br2": "triplet", "MoCl2Br2⁺": "doublet", "MoCl2Br2⁻": "quartet"}, "in_ωB97M-V_eV": {"adiabatic ionisation energy": 8.78, "adiabatic electron affinity": 3.01}}, {"species": "Br", "name": "bromine atom", "spins": {"Br": "doublet", "Br⁺": "triplet", "Br⁻": "singlet"}, "in_ωB97M-V_eV": {"adiabatic ionisation energy": 11.71, "adiabatic electron affinity": 3.23}}], "thresholds": [{"bond dissociation energy at 0 K": "MoCl2Br3 → MoCl2Br2 + Br", "eV": {"ωB97M-V": 0.97, "PBE0-D3(BJ)": 1.26, "r²SCAN-D4": 1.44, "B2GP-PLYP-D3(BJ)": 1.51, "CCSD(T)": 1.26}, "agreement": "They agree on its sign, and span 0.54 eV (56% of ωB97M-V's).", "of_which_eV": {"zero-point": -0.04, "spin–orbit": -0.13}}, {"dissociative ionisation": "e⁻ + MoCl2Br3 → MoCl2Br2⁺ + Br + 2 e⁻", "eV": {"ωB97M-V": 9.76, "PBE0-D3(BJ)": 9.84, "r²SCAN-D4": 9.84, "B2GP-PLYP-D3(BJ)": 9.84, "CCSD(T)": 9.82}, "agreement": "They agree on its sign, and span 0.08 eV (1% of ωB97M-V's).", "of_which_eV": {"zero-point": -0.02, "spin–orbit": -0.15}, "dissociation_energy_of_MoCl2Br3⁺_into_these_in_ωB97M-V_eV": 0.53}, {"dissociative ionisation": "e⁻ + MoCl2Br3 → MoCl2Br2 + Br⁺ + 2 e⁻", "eV": {"ωB97M-V": 12.68, "PBE0-D3(BJ)": 13.01, "r²SCAN-D4": 13.25, "B2GP-PLYP-D3(BJ)": 13.18, "CCSD(T)": 12.93}, "agreement": "They agree on its sign, and span 0.57 eV (4% of ωB97M-V's).", "of_which_eV": {"zero-point": -0.04, "spin–orbit": -0.19}, "dissociation_energy_of_MoCl2Br3⁺_into_these_in_ωB97M-V_eV": 3.45}, {"dissociative attachment": "e⁻ + MoCl2Br3 → MoCl2Br2⁻ + Br", "eV": {"ωB97M-V": -2.04, "PBE0-D3(BJ)": -1.51, "r²SCAN-D4": -1.16, "B2GP-PLYP-D3(BJ)": -1.16, "CCSD(T)": -1.63}, "agreement": "They agree on its sign, and span 0.88 eV (43% of ωB97M-V's).", "of_which_eV": {"zero-point": -0.06, "spin–orbit": -0.13}, "dissociation_energy_of_MoCl2Br3⁻_into_these_in_ωB97M-V_eV": 2.42}, {"dissociative attachment": "e⁻ + MoCl2Br3 → MoCl2Br2 + Br⁻", "eV": {"ωB97M-V": -2.26, "PBE0-D3(BJ)": -2.0, "r²SCAN-D4": -1.89, "B2GP-PLYP-D3(BJ)": -1.72, "CCSD(T)": -2.0}, "agreement": "They agree on its sign, and span 0.54 eV (24% of ωB97M-V's).", "of_which_eV": {"zero-point": -0.04, "spin–orbit": 0.02}, "dissociation_energy_of_MoCl2Br3⁻_into_these_in_ωB97M-V_eV": 2.2}, {"ion pair": "e⁻ + MoCl2Br3 → MoCl2Br2⁺ + Br⁻ + e⁻", "eV": {"ωB97M-V": 6.53, "PBE0-D3(BJ)": 6.58, "r²SCAN-D4": 6.51, "B2GP-PLYP-D3(BJ)": 6.61, "CCSD(T)": 6.56}, "agreement": "They agree on its sign, and span 0.10 eV (2% of ωB97M-V's).", "of_which_eV": {"zero-point": -0.02, "spin–orbit": 0.0}}]}], "notes": ["In ωB97M-V the lowest dissociative ionisation here is e⁻ + MoCl2Br3 → MoCl2Br2⁺ + Br + 2 e⁻, at 9.76 eV. It's the lowest in the other methods too.", "In ωB97M-V the lowest dissociative attachment here is e⁻ + MoCl2Br3 → MoCl2Br2 + Br⁻, at -2.26 eV. It's the lowest in the other methods too."]}, "structures": [{"species": "MoCl2Br3", "spin": "doublet", "⟨S²⟩_in_ωB97M-V": 0.76, "starts_relaxed": {"by the learned potential": 16, "by DFT": 9}, "in_ωB97X-D3(BJ)": {"parts": [{"part": "Mo", "count": 1, "Hirshfeld_charge_e": 0.57, "Hirshfeld_spin": 0.83}, {"part": "Cl", "count": 1, "distances_Å": {"Mo–Cl": 2.267}, "Hirshfeld_charge_e": -0.17, "Hirshfeld_spin": 0.06}, {"part": "Cl", "count": 1, "distances_Å": {"Mo–Cl": 2.168}, "Hirshfeld_charge_e": -0.03, "Hirshfeld_spin": -0.01}, {"part": "Br", "count": 1, "distances_Å": {"Mo–Br": 2.411}, "Hirshfeld_charge_e": -0.14, "Hirshfeld_spin": 0.05}, {"part": "Br", "count": 2, "distances_Å": {"Mo–Br": 2.396}, "Hirshfeld_charge_e": -0.12, "Hirshfeld_spin": 0.03}], "angles_degrees": {"Br–Mo–Br": [85, 135], "Br–Mo–Cl": [85, 102, 112, 156], "Cl–Mo–Cl": [102]}, "zero_point_energy_eV": 0.158, "harmonic_wavenumbers_cm⁻¹": "14 91 116 133 137 144 175 229 292 336 404 484", "atoms_Å": "Mo 0.000 0.000 0.000; Cl -0.442 1.990 0.991; Cl 0.727 0.605 -1.951; Br 0.128 -2.404 -0.137; Br 1.764 -0.186 1.610; Br -2.374 -0.317 0.026"}}, {"species": "MoCl2Br3⁺", "spin": "singlet", "spins_relaxed": ["singlet", "triplet"], "electronic_energies_of_other_low_spins_over_this_one_eV": {"triplet": {"ωB97M-V": 0.1, "PBE0-D3(BJ)": 0.28, "r²SCAN-D4": 0.53, "B2GP-PLYP-D3(BJ)": 0.74}}, "starts_relaxed": {"by the learned potential": 44, "by DFT": 20}, "in_ωB97X-D3(BJ)": {"parts": [{"part": "Mo", "count": 1, "Hirshfeld_charge_e": 0.69}, {"part": "Cl", "count": 2, "distances_Å": {"Mo–Cl": 2.215}, "Hirshfeld_charge_e": 0.0}, {"part": "Br", "count": 2, "distances_Å": {"Mo–Br": 2.358}, "Hirshfeld_charge_e": 0.07}, {"part": "Br", "count": 1, "distances_Å": {"Mo–Br": 2.271}, "Hirshfeld_charge_e": 0.18}], "angles_degrees": {"Br–Mo–Br": [86, 105], "Br–Mo–Cl": [86, 106, 149], "Cl–Mo–Cl": [86]}, "zero_point_energy_eV": 0.165, "harmonic_wavenumbers_cm⁻¹": "12 96 102 124 134 149 223 248 310 387 422 458", "atoms_Å": "Mo 0.000 0.000 0.000; Cl -1.341 -1.119 -1.363; Cl -1.680 1.425 0.220; Br 1.764 -0.873 -1.299; Br 0.057 -1.181 1.939; Br 1.407 1.855 0.372"}}, {"species": "MoCl2Br3⁻", "spin": "triplet", "⟨S²⟩_in_ωB97M-V": 2.02, "spins_relaxed": ["singlet", "triplet"], "electronic_energies_of_other_low_spins_over_this_one_eV": {"singlet": {"ωB97M-V": 0.36, "PBE0-D3(BJ)": 0.35, "r²SCAN-D4": 0.37, "B2GP-PLYP-D3(BJ)": 0.36, "note": "This is a mixture of spins (⟨S²⟩ is 1.00 in ωB97M-V), so the pure singlet's gap may differ much. It's probably about twice as large."}}, "starts_relaxed": {"by the learned potential": 44, "by DFT": 18}, "in_ωB97X-D3(BJ)": {"parts": [{"part": "Mo", "count": 1, "Hirshfeld_charge_e": 0.46, "Hirshfeld_spin": 1.65}, {"part": "Cl", "count": 2, "distances_Å": {"Mo–Cl": 2.258}, "Hirshfeld_charge_e": -0.23, "Hirshfeld_spin": 0.05}, {"part": "Br", "count": 1, "distances_Å": {"Mo–Br": 2.406}, "Hirshfeld_charge_e": -0.23, "Hirshfeld_spin": 0.04}, {"part": "Br", "count": 2, "distances_Å": {"Mo–Br": 2.523}, "Hirshfeld_charge_e": -0.38, "Hirshfeld_spin": 0.1}], "angles_degrees": {"Br–Mo–Br": [90, 180], "Br–Mo–Cl": [90, 120], "Cl–Mo–Cl": [120]}, "zero_point_energy_eV": 0.142, "harmonic_wavenumbers_cm⁻¹": "54 65 99 114 118 133 138 188 262 288 399 424", "atoms_Å": "Mo 0.000 0.000 0.000; Cl -0.689 1.480 1.560; Cl 0.791 0.722 -1.988; Br -0.120 -2.360 0.453; Br 2.331 0.072 0.963; Br -2.331 -0.074 -0.961"}}], "notes_on_the_results": {"doubts": ["ωB97M-V is 0.42 eV from CCSD(T) for the vertical ionisation energy (and over 0.35 eV for 1 threshold), so the main value is unsure.", "CCSD(T) is unsure, since its triples move it by 0.90 eV for e⁻ + MoCl2Br3 → MoCl2Br2⁻ + Br (and over 0.6 eV for the vertical ionisation energy and 3 more thresholds).", "The triplet of MoCl2Br3⁺ lies too close to its singlet to be sure of its spin."]}, "run_times": ["search over shapes, conformers and spins, with the learned potential OrbMol-v2, 3 runs (5 to 6 atoms): 9 to 19 s each on 4 vCPUs (Intel Xeon).", "ωB97X-D3(BJ) relaxations of a neutral species, with its vibrations, and its single points in four functionals and with spin–orbit coupling, and its ions at that structure, its Hartree–Fock orbitals and its dipole in small fields, in PySCF, 3 runs (5 to 6 atoms): 1,485 to 3,999 s each on 8 vCPUs (Intel Xeon).", "CCSD(T) in a quadruple-zeta basis, in PySCF, 6 runs (6 atoms): 651 to 7,301 s each on 32 vCPUs (AMD EPYC, Intel Xeon).", "search over the ions' shapes, conformers and spins, with the learned potential OrbMol-v2, 3 runs (5 to 6 atoms): 21 to 42 s each on 4 vCPUs (AMD EPYC, Intel Xeon).", "ωB97X-D3(BJ) relaxations of a cation, with its vibrations, and its single points in four functionals and with spin–orbit coupling, in PySCF, 3 runs (5 to 6 atoms): 1,231 to 7,949 s each on 8 vCPUs (AMD EPYC, Intel Xeon).", "ωB97X-D3(BJ) relaxations of an anion, with its vibrations, and its single points in four functionals and with spin–orbit coupling, in PySCF, 3 runs (5 to 6 atoms): 2,525 to 10,698 s each on 8 vCPUs (AMD EPYC, Intel Xeon).", "CCSD(T) in a quadruple-zeta basis, in PySCF, 12 runs (5 atoms): 1,467 to 5,202 s each on 16 vCPUs (AMD EPYC, Intel Xeon).", "ωB97X-D3(BJ) relaxations of a neutral species, with its vibrations, and its single points in four functionals and with spin–orbit coupling, and its ions at that structure, its Hartree–Fock orbitals and its dipole in small fields, in PySCF, 2 runs (1 atoms): 18 to 20 s each on 4 vCPUs (AMD EPYC).", "CCSD(T) in a quadruple-zeta basis, in PySCF, 6 runs (1 atoms): 6 to 16 s each on 4 vCPUs (AMD EPYC).", "ωB97X-D3(BJ) relaxations of a cation, with its vibrations, and its single points in four functionals and with spin–orbit coupling, in PySCF, 2 runs (1 atoms): 14 to 17 s each on 4 vCPUs (AMD EPYC).", "ωB97X-D3(BJ) relaxations of an anion, with its vibrations, and its single points in four functionals and with spin–orbit coupling, in PySCF, 2 runs (1 atoms): 13 to 22 s each on 4 vCPUs (AMD EPYC)."]}